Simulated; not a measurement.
{"formula": "Ti5NbIn6", "space_group": "Immm", "property": "relaxed structure and formation energy", "method": {"name": "r²SCAN", "program": "dft", "known_error": "On alloys and other crystals with few anions or none in our tests, it missed measured formation enthalpies by 0.05 eV per atom and volumes by 1.5% on average. Its competing phases and elements may have used any of our builds. Put on one zero, their energies agreed within 0.13 meV per atom in nine of ten, but about one magnetic run in fifty ended in another state."}, "notes": ["A learned potential took the relaxation's first steps, and DFT finished it. No distortion of lower symmetry was looked for, except any that an order of spins or orbitals brings, so the crystal may be unstable against one.", "The hull is built from a list of measured and predicted phases of these elements, in the same method. Most of those were relaxed by a learned potential and then loosely by DFT, which in a few left the potential's cell as it was.", "In our tests the cohesive energies of 22 transition metals missed by 0.4 eV per atom on average, and a compound carries its elements' errors in proportion.", "The states at the Fermi level are averaged over about 0.1 eV.", "A label such as Ti1 counts that element's sites, in the structure's order.", "The formation energy is relative to ω-Ti (lower in r²SCAN than its usual form), bcc Nb and tetragonal In.", "Our list of phases has no other structure of this formula, so none was compared.", "r²SCAN can give a metal moments that are too large, or that the real one lacks, and can choose the wrong order."], "structure": {"cell": {"a": 4.2, "b": 8.698, "c": 12.598}, "sites": [["Ti", "2a", 0, 0, 0], ["Ti", "4i", 0, 0, 0.3354], ["Ti", "4j", 0.5, 0, 0.1676], ["Nb", "2d", 0.5, 0, 0.5], ["In", "4h", 0, 0.2522, 0.5], ["In", "8l", 0, 0.2486, 0.167]], "relaxed_in": "r²SCAN", "before_relaxation": {"source": "a calculated one from the Alexandria database", "space_group": "Immm", "cell": {"a": 4.227, "b": 8.603, "c": 12.693}, "sites": [["Ti", "2a", 0, 0, 0], ["Ti", "4i", 0, 0, 0.3363], ["Ti", "4j", 0.5, 0, 0.1679], ["Nb", "2d", 0.5, 0, 0.5], ["In", "4h", 0, 0.2542, 0.5], ["In", "8l", 0, 0.2478, 0.1674]]}}, "values": {"formation_energy_eV_per_atom": -0.236, "energy_above_hull_meV_per_atom": 7, "cohesive_energy_eV_per_atom": 3.92, "band_gap_eV": 0.0, "states_at_fermi_level_per_eV_per_atom": 0.53, "unenhanced_sommerfeld_coefficient_mJ_per_K2_per_mol_of_atoms": 1.25, "density_g_per_cm3": 7.37, "volume_Å3_per_atom": 19.18, "magnetic_order": "antiferromagnetic", "kind_of_order_is_decided_in_this_method": true, "net_moment_μB_per_formula_unit": 0.0, "dimensions_of_bonding": 3, "is_polar": false, "nearest_neighbours_Å": {"Ti–Nb": 2.95, "In–In": 2.96, "Ti–Ti": 2.98}, "neighbours": {"Ti1": "4 Ti at 2.98 Å and 8 In (4 at 3.01 and 4 at 3.02 Å) [cuboctahedron]", "Ti2": "2 Nb at 2.95 Å, 2 Ti at 2.98 Å and 8 In (2 at 3.02 and 6 at 3.03 Å) [cuboctahedron]", "Ti3": "4 Ti at 2.98 Å and 8 In (4 at 3.01 and 4 at 3.02 Å) [cuboctahedron]", "Nb": "4 Ti at 2.95 Å and 8 In (4 at 3.03 and 4 at 3.04 Å) [cuboctahedron]", "In1": "4 In at 2.97 Å, 6 Ti (2 at 3.01 and 4 at 3.02 Å) and 2 Nb at 3.04 Å [cuboctahedron]", "In2": "4 In (2 at 2.96 and 2 at 2.97 Å), 7 Ti (2 at 3.01, 2 at 3.02 and 3 at 3.03 Å) and 1 Nb at 3.03 Å [cuboctahedron]"}, "lowest_mixture_of_other_formulas": [{"formula": "TiIn", "space_group": "P4/mmm", "share_of_atoms": 0.556, "formation_energy_eV_per_atom": -0.263, "structure_is_from": "the Materials Project"}, {"formula": "TiNbIn", "space_group": "P6_3/mmc", "share_of_atoms": 0.25, "formation_energy_eV_per_atom": -0.193, "structure_is_by_analogy": true}, {"formula": "Ti2In5", "space_group": "P4/mbm", "share_of_atoms": 0.194, "formation_energy_eV_per_atom": -0.251, "structure_is_from": "the Materials Project"}], "energy_above_that_mixture_meV_per_atom": 7}, "run_times": {"relaxation_and_ground_state": ["The learned potential PET-MAD, first guess at the structure, which DFT may not use (12 atoms): 12 s on 4 vCPUs (AMD EPYC).", "r²SCAN single point (12 atoms, 48 k-points, spin-polarised): 5.1 min on 4 vCPUs (AMD EPYC).", "r²SCAN relaxation, 2 runs (spin-polarised): 22 s (12 atoms, 189 k-points, 5 steps) and 47 s (24 atoms, 200 k-points, 4 steps) on 16 vCPUs (AMD EPYC).", "r²SCAN single point, 22 runs (12 atoms, light settings): from 12 s (135 k-points) to 90 s (135 k-points, spin-polarised) on 4 vCPUs (AMD EPYC), summing to 15 min.", "r²SCAN single point, 22 runs (spin-polarised): from 9 s (12 atoms, 192 k-points, light settings) to 41 s (24 atoms, 96 k-points, light settings) on 16 vCPUs, summing to 7.9 min.", "r²SCAN single point with band energies (24 atoms, 200 k-points, bands at 128 k-points, spin-polarised): 89 s on 16 vCPUs (AMD EPYC).", "Together these used 4.2 vCPU-hours."]}}